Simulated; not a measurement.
{"subject": "Diffusion of one Pd adatom on Cu(110)", "series": ["Adatoms on Cu(110), in which the adatom changes", "Pd adatoms on metals' fcc (110) faces, in which the substrate's metal changes"], "substrate": "The cell has Cu₈₄ and one adatom, in 10.07 × 10.68 Å at 90°, and is 23.1 Å high. It was cut from the fcc crystal (a = 3.561 Å in r²SCAN+rVV10), with close-packed rows along x, and its lowest 36 atoms are held. The clean slab was relaxed in each semilocal method, also from one random shake, which found nothing lower by over 0.02 eV. No other reconstruction was tried, whatever the real face does.", "method": {"r²SCAN+rVV10": "Plane-wave PAW in the DFT code, with a cutoff of 450 eV (the middle of a smooth one), 3 × 3 k-points centred on Γ, Gaussian smearing of 0.15 eV extrapolated to zero, and a dipole correction. Sites and saddles were run without spin, unless a test of each found a lower magnetic state. Each site and saddle is converged to 0.03 eV/Å on DFT's own forces, and each saddle's DFT curvature along its path is negative or nearly zero, unless a doubt says otherwise. Forces had an SCF tolerance of 1e-6 eV an atom, which is looser than the default. Each energy had the default, and the program's search for lower electronic states.", "PBEsol": "Converged in the same way at its own lattice constant (+0.1%), with a cutoff of 420 eV. Its points began at r²SCAN+rVV10's, and it had no search of its own for other sites or paths.", "RPBE": "Converged in the same way at its own lattice constant (+3.2%), with a cutoff of 420 eV. Its points began at r²SCAN+rVV10's, and it had no search of its own for other sites or paths.", "search": "The learned potential PET-MAD-S v1.6.0, corrected to this case's 17 r²SCAN+rVV10 points, proposed the structures. From 7 unlike places it found 1 site and traced 2 paths between sites, and 2 exchanges with one surface atom, of which DFT followed the lowest if it came within about 0.6 eV of the hops. Every energy here is DFT's, but which sites a saddle joins, and the stability of each point in other directions, rest on that corrected potential.", "left_out": "The energies have no zero-point or thermal part, and no spin–orbit coupling. The cell is neutral, and the surface has no defects but those named."}, "known_errors": ["Against 87 measured barriers on flat faces, mostly of metals, r²SCAN+rVV10's median error is 26% (0.08 eV), more often too high than too low, which misses our mark of 20%. Between cases that share an adatom or a substrate and differ by over 0.1 eV, it has the right order in 169 of 186 pairs, with a mean error of 47% of the mean difference. The measurements have errors too, and those of different laboratories sometimes differ severalfold. On the 67 that all three have, the median errors are 25% in r²SCAN+rVV10, 26% in PBEsol and 19% in RPBE.", "Against 26 measured adsorption energies of metal atoms, nearly all on metals, r²SCAN+rVV10's median error is 26% (0.53 eV; always guessing the measured median gives 15%), and it binds too strongly in 21. That misses our mark of 10%.", "A harder search from other starts, begun on another potential, was made for 24 random cases of this sort. It changed none of 31 barriers by over 0.03 eV, and 2 more had a value in only one of the searches. Rearranged structures are only met by chance, and it met one over 0.1 eV below the usual search's lowest in 1 of those cases. In one its lowest site was 1.6 eV (20%) higher.", "In 15 random cases on flat metals, two more layers with a finer k-mesh and more vacuum changed barriers by a mean of 0.01 eV (2% of their mean size) and at most 0.03 eV, and adsorption energies by a mean of 0.04 eV (1% or less of their mean size) and at most 0.14 eV. In 1 case the larger cell gave no barrier. In one more the two cells' lowest sites were unlike structures, 2.8 eV apart.", "In 11 random cases on flat metals, a wider cell changed barriers by a mean of 0.01 eV (3% of their mean size) and at most 0.07 eV, and adsorption energies by a mean of 0.04 eV (1% of their mean size) and at most 0.11 eV. In one more the two cells' lowest sites were unlike structures, 1.1 eV apart."], "meanings": "An adsorption energy is from the clean slab and the free atom, and is negative where the atom binds. A barrier for hopping is the highest saddle on the lowest route that was found from the adatom's lowest site to a copy of it, less that site's energy. A structure counts as rearranged, and not as a site, if an atom of the slab has left its place, or if the adatom lies over 2 Å below where it would touch the slab from above (by covalent radii). In an exchange the adatom takes a surface atom's place, and that atom becomes the adatom. Its barrier also counts from the lowest site.", "energies_eV": {"barrier for hopping, in the easiest direction": {"r²SCAN+rVV10": 0.379, "PBEsol": 0.394, "RPBE": 0.334}, "barrier for hopping, in any other direction": {"r²SCAN+rVV10": 1.656, "PBEsol": 1.697, "RPBE": 1.334}, "barrier for exchange with a surface atom": {"r²SCAN+rVV10": 0.403, "PBEsol": 0.407, "RPBE": 0.36}, "adsorption energy": {"r²SCAN+rVV10": -4.371, "PBEsol": -4.322, "RPBE": -3.181}}, "agreement_between_methods": ["The barrier for hopping spans 0.060 eV among these 3 methods, or 16% of their mean size.", "The adsorption energy spans 1.190 eV among these 3 methods, or 30% of their mean size.", "Of the easiest hop and exchange, the easiest hop is lower in r²SCAN+rVV10 and RPBE, while the two lie within 0.02 eV in PBEsol.", "They agree on the sign of each energy that more than one of them gives."], "rates_per_second": {"about": "At 25, 100, 250 and 400 °C, for crossing one copy of that saddle from the site that its barrier counts from, by transition-state theory with no tunnelling or recrossing. Every method takes r²SCAN+rVV10's prefactors, which treat the adatom alone, on a held slab, as a quantum harmonic oscillator. The prefactors haven't been checked against measurements, and an error of 0.1 eV in a barrier changes a rate 49-fold at 25 °C and 5.6-fold at 400 °C.", "hopping, in the easiest direction": {"prefactor": "2.0e12, 2.0e12, 2.0e12, 2.0e12 (from vibrations of 2.4, 3.8 and 4.6 THz at the site, and 4.5 and 4.6 THz across the saddle)", "r²SCAN+rVV10": "8.0e5, 1.6e7, 4.6e8, 3.0e9", "PBEsol": "4.5e5, 9.8e6, 3.3e8, 2.3e9", "RPBE": "4.6e6, 6.3e7, 1.2e9, 6.5e9", "fastest_over_slowest": "10, 6.5, 3.8, 2.8"}, "hopping, in any other direction": {"prefactor": "2.9e12, 2.9e12, 2.9e12, 2.9e12 (from vibrations of 2.4, 3.8 and 4.6 THz at the site, and 3.1 and 4.7 THz across the saddle)", "r²SCAN+rVV10": "2.9e-16, 1.2e-10, 3.2e-4, 1.1e0", "PBEsol": "6.0e-17, 3.5e-11, 1.3e-4, 5.7e-1", "RPBE": "8.2e-11, 2.8e-6, 4.0e-1, 3.0e2", "fastest_over_slowest": "1.4e6, 8.0e4, 3.1e3, 5.2e2"}, "exchange with a surface atom": {"prefactor": "2.0e12, 2.0e12, 2.0e12, 2.0e12 (assumed to be that for hopping in the easiest direction, so these rates may be tenfold off or more)", "r²SCAN+rVV10": "3.2e5, 7.4e6, 2.7e8, 2.0e9", "PBEsol": "2.7e5, 6.5e6, 2.5e8, 1.8e9", "RPBE": "1.7e6, 2.8e7, 7.0e8, 4.1e9", "fastest_over_slowest": "6.2, 4.3, 2.8, 2.2"}}, "routes_in_r²SCAN+rVV10": {"barrier for hopping, in the easiest direction": "The route runs along the close-packed rows. On the corrected potential the route has 1 move, of 2.5 Å, and advances by (2.5, 0.0) Å.", "barrier for hopping, in any other direction": "The route runs across the close-packed rows. On the corrected potential the route has 1 move, of 3.6 Å, and advances by (0.0, -3.6) Å.", "barrier for exchange with a surface atom": "On the corrected potential the Cu atom that is pushed out ends 4.5 Å from where the adatom was, across the close-packed rows."}, "sites_and_saddles_in_r²SCAN+rVV10": {"lowest site": {"place": "a hollow of the trough", "nearest_neighbours_A": "1 Cu at 2.47, 4 Cu at 2.53", "height_over_the_clean_slab's_outermost_atom_A": 1.26, "most_displaced_atom_of_the_slab": "Cu, by 0.08 Å", "adatom's_Bader_charge_e": -0.31, "adatom's_Hirshfeld_moment_muB": 0.0, "change_in_the_work_function_eV": -0.05, "atoms_around_the_adatom_A": "Pd 0.00 0.00 0.00; Cu 0.00 0.00 -2.47; Cu 1.27 1.81 -1.23; Cu 1.27 -1.81 -1.23; Cu -1.27 1.81 -1.23; Cu -1.27 -1.81 -1.23; Cu 2.51 0.00 -2.37; Cu -2.52 0.00 -2.37"}, "saddle of the hop in the easiest direction": {"energy_over_the_lowest_site_eV": 0.379, "place": "a long bridge, in the trough", "nearest_neighbours_A": "2 Cu at 2.39, 2 Cu at 2.62", "height_over_the_clean_slab's_outermost_atom_A": 1.24, "most_displaced_atom_of_the_slab": "Cu, by 0.24 Å", "adatom's_Bader_charge_e": -0.28, "adatom's_Hirshfeld_moment_muB": 0.0, "change_in_the_work_function_eV": -0.07, "adatom's_rough_share_of_the_motion_along_the_path": 0.88, "atoms_around_the_adatom_A": "Pd 0.00 0.00 0.00; Cu 0.00 -2.02 -1.27; Cu 0.00 2.02 -1.27; Cu 1.23 0.00 -2.32; Cu -1.23 0.00 -2.32; Cu -2.48 1.78 -1.19; Cu -2.48 -1.78 -1.19; Cu 2.48 -1.78 -1.19; Cu 2.48 1.78 -1.19; Cu 0.00 -1.79 -3.69; Cu 0.00 1.79 -3.69"}, "saddle of the hop in another direction": {"energy_over_the_lowest_site_eV": 1.656, "place": "a short bridge, on a row", "nearest_neighbours_A": "2 Cu at 2.37", "height_over_the_clean_slab's_outermost_atom_A": 1.9, "most_displaced_atom_of_the_slab": "Cu, by 0.10 Å", "adatom's_Bader_charge_e": -0.17, "adatom's_Hirshfeld_moment_muB": 0.0, "change_in_the_work_function_eV": -0.14, "adatom's_rough_share_of_the_motion_along_the_path": 0.95, "atoms_around_the_adatom_A": "Pd 0.00 0.00 0.00; Cu 1.36 0.00 -1.94; Cu -1.35 0.00 -1.94; Cu 0.00 1.76 -3.02; Cu 0.00 -1.76 -3.02; Cu -1.26 3.55 -1.89; Cu 1.26 3.55 -1.89; Cu -1.26 -3.55 -1.89; Cu 1.26 -3.55 -1.89; Cu -3.80 0.00 -1.90; Cu 3.80 0.00 -1.90"}, "saddle of the exchange": {"energy_over_the_lowest_site_eV": 0.403, "nearest_neighbours_A": "1 Cu at 2.44, 1 Cu at 2.45, 1 Cu at 2.48, 1 Cu at 2.61, 1 Cu at 2.64", "height_over_the_clean_slab's_outermost_atom_A": 0.99, "most_displaced_atom_of_the_slab": "Cu, by 1.02 Å, with its neighbours 1 Cu at 2.33, 1 Cu at 2.35, 1 Pd at 2.45, 1 Cu at 2.55, 1 Cu at 2.62, 1 Cu at 2.64 Å", "adatom's_Bader_charge_e": -0.34, "adatom's_Hirshfeld_moment_muB": 0.0, "change_in_the_work_function_eV": 0.01, "adatom's_rough_share_of_the_motion_along_the_path": 0.45, "atoms_around_the_adatom_A": "Pd 0.00 0.00 0.00; Cu 0.85 0.36 -2.26; Cu -0.47 -2.35 -0.51; Cu -0.46 2.23 -0.98; Cu 1.96 -1.43 -0.95; Cu -1.63 0.32 -2.06; Cu 2.04 2.05 -0.95; Cu -2.84 -1.49 -0.95; Cu -0.42 -1.46 -3.38; Cu -2.94 2.12 -0.97; Cu 3.35 0.31 -2.12; Cu 0.87 -3.26 -2.21; Cu -0.42 2.14 -3.44"}, "end of the exchange": {"nearest_neighbours_A": "1 Cu at 2.53, 1 Cu at 2.55, 3 Cu at 2.56, 1 Cu at 2.58, 2 Cu at 2.60", "height_over_the_clean_slab's_outermost_atom_A": 0.17, "most_displaced_atom_of_the_slab": "Cu, by 2.59 Å, with its neighbours 1 Cu at 2.35, 1 Cu at 2.39, 1 Cu at 2.44, 1 Cu at 2.48, 1 Pd at 2.53 Å", "place": "in the place of the atom that it pushed out", "adatom's_Bader_charge_e": -0.35, "adatom's_Hirshfeld_moment_muB": 0.0, "change_in_the_work_function_eV": -0.02, "atoms_around_the_adatom_A": "Pd 0.00 0.00 0.00; Cu -1.44 -1.85 0.96; Cu 2.55 0.00 -0.15; Cu 1.27 1.79 -1.32; Cu -1.27 1.78 -1.32; Cu 1.26 -1.80 -1.30; Cu -2.57 0.03 -0.13; Cu 0.00 0.00 -2.60; Cu -1.28 -1.80 -1.38; Cu -0.01 3.54 -0.17; Cu -0.03 -3.57 -0.13; Cu 2.51 -0.02 -2.60; Cu -2.53 0.00 -2.61"}}, "clean_surface": {"work_function_eV": {"r²SCAN+rVV10": 4.44, "PBEsol": 4.48, "RPBE": 4.18}, "top_layer's_d_band_centre_from_the_Fermi_level_eV": {"r²SCAN+rVV10": {"Cu": -2.43}}}, "free_atom": {"moment_muB": {"r²SCAN+rVV10": 0.0, "PBEsol": 0.0, "RPBE": 0.0}}, "run_times": ["r²SCAN+rVV10 relaxation of a bulk metal in the DFT code (1 atoms): 8 s on 8 vCPUs (AMD EPYC).", "r²SCAN+rVV10 relaxation of a clean slab (84 atoms): 425 s on 16 vCPUs (AMD EPYC).", "search for sites and paths on the learned potential PET-MAD-S v1.6.0 (85 atoms): 147 s on 8 vCPUs (Intel Xeon).", "r²SCAN+rVV10 single points that steer the search in the DFT code, 4 runs (85 atoms): 11 to 26 s each on one H100.", "search for sites and paths on the learned potential PET-MAD-S v1.6.0, corrected to the DFT points so far, 2 runs (85 atoms): 267 to 270 s each on 8 vCPUs (Intel Xeon).", "r²SCAN+rVV10 points that settle a minimum, and its search for lower states, in the DFT code, 2 runs (85 atoms): 41 to 46 s each on one H100.", "r²SCAN+rVV10 points that settle a saddle, and its search for lower states, in the DFT code, 4 runs (85 atoms): 42 to 59 s each on one H100.", "r²SCAN+rVV10 single point of a clean slab, with the search for lower states, in the DFT code (84 atoms): 434 s on 16 vCPUs (AMD EPYC).", "r²SCAN+rVV10 states of a free atom in the DFT code (1 atoms): 108 s on 8 vCPUs (AMD EPYC).", "r²SCAN+rVV10 single points for the adatom's vibrations in the DFT code, 3 runs (85 atoms): 22 to 36 s each on one H100.", "PBEsol relaxation of a bulk metal in the DFT code (1 atoms): 7 s on 8 vCPUs (AMD EPYC).", "PBEsol relaxation of a clean slab, 2 runs (84 atoms): 30 to 245 s each on 16 vCPUs (AMD EPYC).", "PBEsol single point of a clean slab, with the search for lower states, in the DFT code (84 atoms): 241 s on 16 vCPUs (AMD EPYC).", "PBEsol states of a free atom in the DFT code (1 atoms): 14 s on 8 vCPUs (AMD EPYC).", "PBEsol points that settle a minimum, and its search for lower states, in the DFT code (85 atoms): 33 s on one H100.", "PBEsol points that settle a saddle, and its search for lower states, in the DFT code, 4 runs (85 atoms): 30 to 40 s each on one H100.", "RPBE relaxation of a bulk metal in the DFT code (1 atoms): 6 s on 8 vCPUs (AMD EPYC).", "RPBE relaxation of a clean slab, 2 runs (84 atoms): 29 to 254 s each on 16 vCPUs (AMD EPYC).", "RPBE single point of a clean slab, with the search for lower states, in the DFT code (84 atoms): 245 s on 16 vCPUs (AMD EPYC).", "RPBE states of a free atom in the DFT code (1 atoms): 18 s on 8 vCPUs (AMD EPYC).", "RPBE points that settle a minimum, and its search for lower states, in the DFT code (85 atoms): 31 s on one H100.", "RPBE points that settle a saddle, and its search for lower states, in the DFT code, 4 runs (85 atoms): 34 to 42 s each on one H100."]}